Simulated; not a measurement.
{"formula": "Sm3Ir", "space_group": "Pnma", "property": "magnetic ground state among collinear orders", "method": {"name": "r²SCAN", "program": "our DFT code", "known_error": "On metals with no moment on V to Ni or in an f shell in our tests, it told rightly whether a magnet has a net moment or is an antiferromagnet in 4 of 7, gave moments to 7 of 18 that have no magnetic order, and made weak magnets' moments several times too large. Its competing phases and elements may have used one too. Put on one zero, their energies agreed within 0.13 meV per atom in nine of ten, but about one magnetic run in fifty ended in another state."}, "notes": ["The moments are spins alone, and a site's is that within a sphere whose radius is about 0.4 of its atom's shortest bond.", "A label such as Sm1 counts that element's sites, in the structure's order.", "The values with spin–orbit coupling rest on a further run, with no atom moved and the spins started along c. All the others leave it out. That run, and the one without it on the same k-points, are VASP's in r²SCAN, since our DFT code can't add it with our PAW files that hold 4f electrons in the core. VASP's hold them there too.", "The polarisation is averaged over about 0.1 eV.", "Sm is calculated as trivalent, with its 4f electrons held in the core, so their moment and levels are left out. Its PAW file is pslibrary's, regenerated with an added f projector that was set by agreement with VASP.", "This is the lowest state found from nine collinear starts.", "The ground state's values with spin–orbit coupling are our DFT code's without it, plus the changes that VASP finds in r²SCAN, since our DFT code can't add it with our PAW files that hold 4f electrons in the core."], "caution": "Some of these results are doubtful; see the notes after them.", "structure": {"cell": {"a": 7.28, "b": 9.674, "c": 6.478}, "sites": [["Sm", "4c", 0.0377, 0.25, 0.1402], ["Sm", "8d", 0.1724, 0.0655, 0.6755], ["Ir", "4c", 0.3815, 0.25, 0.9454]], "relaxed_in": "r²SCAN", "starting_structure": "a calculated one from the Materials Project"}, "values": {"magnetic_order_without_4f_moments": "ferromagnetic", "kind_of_order_is_decided_in_this_method": false, "net_moment_without_4f_moments_μB_per_formula_unit": 0.33, "magnetisation_without_4f_moments_T": 0.033, "site_moments_without_4f_moments_μB": {"Sm1": 0.04}, "spin_polarisation_at_fermi_level_percent_without_4f_moments": 5, "with_spin_orbit": {"net_spin_moment_without_4f_moments_μB_per_formula_unit": 0.15}, "without_it_on_the_same_k_points": {"net_spin_moment_without_4f_moments_μB_per_formula_unit": 0.35}}, "ground_state": {"method": "r²SCAN", "program": "our DFT code", "energy_above_hull_meV_per_atom": 0}, "notes_on_the_results": {"notes": ["Its moments are too faint for the states to be ranked, so the kind of order isn't decided.", "Its only moments lie outside the 4f shells of Sm. The real crystal's order would be set by the 4f moments, which are left out.", "DFT often gives a metal weak moments, outside its 4f shells, that the real one lacks, so this one's may not be real. In the real crystal, ordered 4f spins can induce such weak moments, and set their order."]}}